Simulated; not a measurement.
{"formula": "Ag2MgFeF7", "space_group": "Imma", "property": "surface energy and band edges", "of": {"face": "(1 0 1)", "terminations": ["half a plane of F, with 2 F at 0.24 Å and 2 F at 0.78 Å beneath it as cut", "half a plane of F, with F at 0.38 Å beneath it as cut"]}, "method": {"name": "r²SCAN+U (U = 2.5 eV on Fe) on a slab", "program": "dft"}, "notes": ["The cut leaves half of one plane on each side, and a face that ends in a whole plane can have very different values.", "The slab's two sides differ, so its energy and stress are their means, and any pair of numbers is in the order of the terminations.", "With a U, the d or f electrons at a face may have several states, and no other was sought.", "The slab is bare and stoichiometric. A learned potential (PET-OMat) chose its cut.", "The remaining notes are on the crystal's structure and ground state.", "In our tests on five chlorides and bromides, the gap in r²SCAN with a U was up to 1.5 eV too narrow. We have tested no fluoride, whose gap may be several eV too narrow.", "r²SCAN+U can choose the wrong magnetic order, or give one to a crystal that really has none."], "caution": "Some of these results are doubtful; see the notes after them.", "values": {"mean_surface_energy_J_per_m2": null, "ionisation_energy_eV": null, "electron_affinity_eV": null}, "structure": {"cell": {"a": 7.309, "b": 10.3, "c": 7.69}, "sites": [["Ag", "4a", 0, 0, 0], ["Ag", "4c", 0.25, 0.25, 0.25], ["Mg", "4d", 0.25, 0.25, 0.75], ["Fe", "4b", 0, 0, 0.5], ["F", "4e", 0, 0.25, 0.8387], ["F", "8h", 0, 0.0943, 0.2784], ["F", "16j", 0.1928, 0.1155, 0.5734]], "relaxed_in": "r²SCAN+U (U = 2.5 eV on Fe)", "starting_structure": "a guess, made by putting other elements into another crystal's structure, and relaxing or resizing it with learned potentials", "slab": {"atoms": 66, "thickness_A": 15.9, "surface_cell": {"a": 7.39, "b": 7.39, "gamma": 88.3}}}, "ground_state": {"method": "r²SCAN+U", "program": "dft", "energy_above_hull_meV_per_atom": 2, "magnetic_order": "antiferromagnetic"}, "notes_on_the_results": {"notes": ["As cut, the slab has an electric field inside, from a polar cut or from charge that passes between its sides, and it wasn't relaxed. Another termination of this face needn't have one. Such a field tilts a slab's levels, and makes its energy depend on its thickness. So its figures are unreliable, and none is given as a value.", "The cut breaks 12.8 Ag–F (2.35 to 2.60 Å), 3.7 Mg–F (1.95 to 1.98 Å) and 1.8 Fe–F (1.93 Å) bonds per nm², besides 5.5 Ag–F (2.88 Å) contacts, for the two new faces together."], "on_the_method": {"known_error": "None applies, since it gives no value."}}, "run_times": {"this_property": ["The learned potential PET-OMat, first guess at the structure, which DFT may not use (22 atoms): 8 s on 4 vCPUs (AMD EPYC).", "The learned potential PET-OMat, screening and relaxations of candidate slabs, 5 runs: from 3.0 min (at most 194 atoms, 2 faces) to 10 min (at most 96 atoms, 11 faces) on 16 vCPUs, summing to 25 min.", "r²SCAN+U single point, 29 runs (spin-polarised): from 10 s (22 atoms, 45 k-points) to 14 min (66 atoms, 64 k-points, cell with vacuum) on 16 vCPUs, summing to 1.9 h.", "r²SCAN+U single point, 2 runs (spin-polarised, cell with vacuum): 38 min (176 atoms, 32 k-points) and 42 min (132 atoms, 40 k-points) on 32 vCPUs (Intel Xeon).", "r²SCAN+U single point (22 atoms, 36 k-points, spin-polarised): 21 s on 4 vCPUs (AMD EPYC).", "r²SCAN+U relaxation in a fixed cell, 4 runs (spin-polarised, cell with vacuum): from 2.1 min (110 atoms, 3 k-points, 5 steps) to 5.9 min (132 atoms, 6 k-points, 7 steps) on 16 vCPUs (AMD EPYC), summing to 17 min.", "r²SCAN+U single point with band energies, 2 runs (spin-polarised, cell with vacuum): 7.9 min (132 atoms, 6 k-points, bands at 17 k-points) and 16 min (176 atoms, 9 k-points, bands at 15 k-points) on 16 vCPUs (AMD EPYC).", "r²SCAN+U single point with band energies (22 atoms, 3×3×3 k-mesh, bands at 1 k-point, spin-polarised): 13 s on 4 vCPUs (AMD EPYC).", "HSE06 single point with band energies (22 atoms, 3×3×3 k-mesh, bands at 5 k-points, spin-polarised): 51 s on 16 vCPUs (AMD EPYC).", "HSE06 single point, 2 runs (2 k-points, spin-polarised, cell with vacuum): 3.4 min (88 atoms) and 4.5 min (110 atoms) on 16 vCPUs (AMD EPYC).", "Together these used 93 vCPU-hours.", "These runs were for 8 cuts of its faces together."]}}